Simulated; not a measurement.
{"material": "amorphous SiO₂/largely crystalline HfO₂ with an oxide layer of 75% Ga and 25% Te", "family": "dipole layers between amorphous silica and largely crystalline hafnia", "design": {"dopant": "Te", "codopant": "Ga", "share": 75}, "added_cations_1e14_per_cm2": {"Ga": 5.44, "Te": 1.81}, "method": "Learned potentials made this structure. NEP89 quenched the two films, and PET-MAD relaxed them, and then, with every mass set to 25 u, melted the middle of the stack at 5000 K, held it at 3200 K for 4.5 ps, cooled it to 1400 K in 9 ps and then to 100 K, and relaxed it. r²SCAN at 500 eV (PAW, Γ point, dipole correction) then relaxed it for up to 12 steps, towards 0.12 eV/Å. Atoms tagged 0 stayed where the potentials put them, and those tagged 2 moved as one body. The undoped stacks' and crystalline oxides' values were calculated beforehand in the DFT code, with the same PAW files. A threshold shift is the vacuum step of a blank, which is the same stack with a layer of HfO₂, less this stack's.", "check_against_measurements": "This method missed its check: for six elements, differences between mean shifts were 0.32 V off, where 0.25 was allowed and predicting no change gives 0.44. That supports a large change's direction, and not its size. The other quantities are unchecked. No measured shift was compared for Ga. No measured shift was compared for Te.", "limits": "There is no silicon channel, gate metal or fixed charge, and the layer was put at the interface by hand. The potentials have no explicit long-range electrostatics. PET-MAD's energies favour large dipoles more than r²SCAN's do, so it probably exaggerates differences between layers. The slab's free faces can set its gap. The melt's height is fixed by an assumed volume for each oxide, which the added thickness mostly repeats.", "note": "This is one small glass. Its step scatters from glass to glass by 0.6 to 1.2 V, depending on the layer, so only the mean of many is a prediction. A state's shares are as the DFT code divides it among the atoms, and another division would give other shares.", "zero_of_the_shifts": "The blank only adds HfO₂ to HfO₂, which should shift nothing, yet its vacuum step lies 0.26 ± 0.05 V from that of the stack with no layer, for an unknown cause. So the zero of these shifts is unsure by about that much, and those from the blank were mostly more negative than the measured ones. This layer's mean shift is negative from the blank and positive from the stack with no layer, so the calculation doesn't show which way it moves a threshold.", "threshold_shift_of_all_cells_V": {"mean": -0.071, "standard_error": 0.067, "cells": 128, "mean_from_the_stack_with_no_layer": 0.193}, "r2SCAN": {"vacuum_step_hafnia_less_silica_eV": -2.08, "slab_gap_eV": 3.68, "highest_filled_state_shares": {"Si": 0.03, "O": 0.96, "Hf": 0.0, "Ga": 0.01, "Te": 0.0}, "lowest_empty_state_shares": {"Si": 0.01, "O": 0.47, "Hf": 0.05, "Ga": 0.06, "Te": 0.41}, "threshold_shift_V": 1.118, "largest_force_left_eV_per_angstrom": 0.9, "dopants": {"Ga": {"effective_coordination_number": 3.71, "oxygen_bond_angstrom": 1.841, "share_of_its_oxygens_on_Si": 0.5, "share_of_its_oxygens_on_Hf": 0.55}, "Te": {"effective_coordination_number": 2.97, "oxygen_bond_angstrom": 1.888, "share_of_its_oxygens_on_Si": 0.5, "share_of_its_oxygens_on_Hf": 0.33}}, "Si_O_Si_bridges": 39, "oxygens_on_one_Si": 18, "O_O_bonds": 0}, "structure_from_the_learned_potentials": {"cell_angstrom": [10.5, 10.5, 29.0], "elements": "Si O Si O O Si Si O Si O O O O Si O Si O O O O Si O Si O O Si Si Si O O O O Si O O Si O O O Si O O O Si O Si O O O O O O O Si Si O O O O O O O Si Si Si O Si O O Si O O Hf Hf Hf Hf Hf O O O Hf Hf O Hf Hf O O O O O O Hf O O O O O O Hf Hf O Hf O O O O O O Hf O O O Hf O Hf O Hf Hf O O O O O Hf O Hf O O O O O Hf Hf O Hf Hf O O O O O O O O Ga O O O Ga O O O O O O Ga Ga Ga O O O Te Ga O Te", "tags": "111100101001000000000101111000010101001010100010101100110001111111110011222122222111221121121212111112121112121222121121221212121221122121112122111111111111111111111", "positions_angstrom": [[7.901, 5.171, 8.853], [5.384, 1.69, 12.527], [4.625, 0.229, 12.786], [4.183, 4.164, 19.775], [0.617, 8.298, 5.805], [5.634, 7.336, 8.486], [6.561, 2.378, 13.45], [6.863, 6.361, 8.935], [0.351, 7.783, 14.444], [8.092, 10.269, 7.881], [0.619, 5.64, 5.941], [4.83, 7.969, 9.747], [3.835, 1.949, 5.315], [0.667, 4.243, 6.771], [4.625, 6.351, 7.66], [8.202, 0.136, 6.287], [4.425, 3.103, 7.556], [7.179, 9.641, 5.475], [0.771, 4.534, 8.369], [8.822, 2.155, 8.515], [4.677, 1.736, 8.395], [8.059, 9.1, 12.682], [8.435, 2.931, 7.149], [2.49, 9.357, 9.763], [7.489, 3.484, 12.7], [3.199, 4.74, 13.251], [5.198, 2.193, 16.204], [1.352, 7.004, 6.401], [7.817, 1.752, 6.164], [5.42, 7.312, 5.313], [9.778, 3.491, 6.449], [0.66, 6.127, 10.519], [3.579, 0.453, 5.958], [9.803, 2.811, 11.294], [2.006, 3.444, 6.338], [3.734, 8.793, 10.627], [9.753, 10.49, 5.806], [1.272, 7.04, 8.034], [4.066, 5.967, 13.87], [5.799, 8.831, 5.88], [4.539, 10.024, 11.346], [2.869, 7.014, 5.852], [5.563, 9.817, 13.802], [7.788, 0.97, 8.93], [6.238, 1.427, 8.719], [0.658, 9.84, 6.303], [7.987, 4.42, 10.293], [2.009, 0.063, 5.748], [9.283, 6.003, 8.598], [0.725, 9.852, 7.912], [8.014, 0.487, 10.439], [0.854, 0.972, 10.035], [3.978, 0.544, 7.536], [3.627, 3.347, 6.16], [0.393, 6.03, 12.107], [10.317, 9.056, 10.272], [5.976, 8.555, 7.473], [4.214, 4.76, 5.562], [7.401, 4.099, 7.672], [1.728, 5.477, 12.875], [0.127, 7.475, 12.839], [3.85, 1.866, 9.776], [8.697, 3.913, 11.65], [0.371, 6.003, 8.933], [0.403, 1.62, 11.465], [3.847, 4.219, 11.86], [0.967, 9.9, 9.508], [9.532, 5.146, 12.366], [4.566, 9.791, 5.397], [4.319, 6.324, 6.057], [3.043, 3.569, 14.331], [3.129, 7.888, 11.808], [6.871, 4.375, 22.155], [9.458, 2.622, 23.253], [4.208, 9.624, 23.246], [2.09, 1.856, 14.531], [9.46, 9.621, 23.251], [8.311, 0.875, 23.679], [5.462, 6.122, 21.67], [2.74, 6.124, 21.866], [1.624, 4.375, 22.157], [5.161, 6.06, 19.574], [4.104, 7.831, 19.744], [0.416, 2.592, 19.453], [9.457, 6.12, 23.253], [5.502, 4.377, 23.63], [7.252, 2.567, 18.426], [1.064, 4.446, 20.022], [0.251, 7.876, 23.619], [9.761, 3.41, 17.992], [1.375, 0.702, 16.104], [1.624, 7.875, 22.15], [1.475, 0.816, 19.86], [8.31, 4.375, 23.681], [4.216, 1.043, 19.17], [0.251, 4.37, 23.627], [7.658, 1.198, 13.787], [9.089, 1.112, 16.45], [2.594, 7.788, 18.318], [2.646, 0.669, 17.785], [1.453, 7.942, 20.031], [6.873, 7.869, 22.151], [10.229, 6.382, 15.141], [2.737, 2.626, 21.87], [6.61, 9.39, 18.098], [6.453, 6.068, 18.016], [4.952, 3.309, 17.429], [0.213, 2.617, 21.671], [5.519, 2.569, 19.556], [7.992, 6.12, 21.859], [6.614, 7.767, 20.026], [5.458, 2.632, 21.67], [6.874, 0.874, 22.152], [2.737, 9.625, 21.858], [10.445, 9.71, 19.535], [5.5, 0.876, 23.618], [7.756, 0.63, 18.02], [5.173, 9.614, 19.472], [8.311, 7.867, 23.679], [2.056, 2.747, 18.12], [7.986, 2.626, 21.865], [3.061, 7.878, 23.677], [3.682, 1.564, 16.072], [4.208, 2.626, 23.256], [1.196, 9.541, 17.911], [1.622, 0.874, 22.152], [9.374, 8.007, 19.81], [3.061, 0.873, 23.677], [1.049, 6.618, 17.857], [0.21, 9.626, 21.666], [5.502, 7.875, 23.622], [7.876, 7.747, 18.397], [7.726, 4.467, 18.154], [3.06, 4.378, 23.687], [4.209, 6.125, 23.255], [0.168, 6.283, 19.548], [5.46, 9.62, 21.663], [8.919, 5.885, 18.717], [9.453, 0.988, 19.354], [6.708, 4.431, 20.014], [0.216, 6.12, 21.673], [8.352, 4.392, 16.065], [0.251, 0.869, 23.625], [7.984, 9.622, 21.869], [9.77, 2.84, 16.213], [1.762, 2.278, 12.146], [9.115, 9.441, 17.779], [10.042, 9.065, 14.98], [3.048, 7.379, 13.475], [10.295, 0.485, 12.419], [3.758, 9.455, 17.847], [1.928, 7.92, 14.764], [3.216, 0.482, 13.481], [0.371, 2.871, 14.84], [6.606, 0.729, 19.996], [3.31, 2.671, 11.205], [10.365, 10.147, 16.432], [3.277, 4.138, 18.146], [7.905, 7.288, 16.264], [3.598, 5.964, 18.062], [5.833, 2.879, 14.824], [8.36, 6.012, 15.01], [9.16, 9.928, 11.389], [6.241, 1.05, 16.636], [7.436, 9.871, 14.26]]}, "structure_after_r2SCAN": {"cell_angstrom": [10.5, 10.5, 29.0], "elements": "Si O Si O O Si Si O Si O O O O Si O Si O O O O Si O Si O O Si Si Si O O O O Si O O Si O O O Si O O O Si O Si O O O O O O O Si Si O O O O O O O Si Si Si O Si O O Si O O Hf Hf Hf Hf Hf O O O Hf Hf O Hf Hf O O O O O O Hf O O O O O O Hf Hf O Hf O O O O O O Hf O O O Hf O Hf O Hf Hf O O O O O Hf O Hf O O O O O Hf Hf O Hf Hf O O O O O O O O Ga O O O Ga O O O O O O Ga Ga Ga O O O Te Ga O Te", "tags": "111100101001000000000101111000010101001010100010101100110001111111110011222122222111221121121212111112121112121222121121221212121221122121112122111111111111111111111", "positions_angstrom": [[7.921, 5.199, 8.816], [5.949, 1.648, 12.043], [4.979, 0.351, 12.349], [4.255, 4.059, 19.311], [0.617, 8.298, 5.805], [5.634, 7.336, 8.486], [6.845, 2.338, 13.208], [6.863, 6.361, 8.935], [0.48, 7.683, 14.35], [8.092, 10.269, 7.881], [0.619, 5.64, 5.941], [4.804, 7.819, 9.785], [3.835, 1.949, 5.315], [0.667, 4.243, 6.771], [4.625, 6.351, 7.66], [8.202, 0.136, 6.287], [4.425, 3.103, 7.556], [7.179, 9.641, 5.475], [0.771, 4.534, 8.369], [8.822, 2.155, 8.515], [4.677, 1.736, 8.395], [8.118, 9.05, 12.603], [8.435, 2.931, 7.149], [2.544, 9.309, 9.73], [7.767, 3.561, 12.687], [3.447, 4.729, 13.245], [5.294, 2.063, 15.805], [1.352, 7.004, 6.401], [7.817, 1.752, 6.164], [5.42, 7.312, 5.313], [9.778, 3.491, 6.449], [0.827, 6.123, 10.442], [3.579, 0.453, 5.958], [9.829, 2.769, 11.092], [2.006, 3.444, 6.338], [3.812, 8.812, 10.587], [9.753, 10.49, 5.806], [1.272, 7.04, 8.034], [4.313, 5.993, 13.775], [5.799, 8.831, 5.88], [4.819, 10.032, 10.998], [2.869, 7.014, 5.852], [5.646, 9.955, 13.545], [7.788, 0.97, 8.93], [6.238, 1.427, 8.719], [0.658, 9.84, 6.303], [8.059, 4.496, 10.275], [2.009, 0.063, 5.748], [9.298, 6.042, 8.573], [0.725, 9.852, 7.912], [8.061, 0.469, 10.424], [0.963, 0.934, 10.01], [3.978, 0.544, 7.536], [3.627, 3.347, 6.16], [0.634, 6.015, 12.017], [10.388, 9.019, 10.257], [5.976, 8.555, 7.473], [4.214, 4.76, 5.562], [7.401, 4.099, 7.672], [2.035, 5.554, 12.742], [0.367, 7.448, 12.733], [3.854, 1.889, 9.761], [8.877, 3.955, 11.538], [0.384, 6.004, 8.901], [0.434, 1.624, 11.377], [4.112, 3.996, 11.978], [1.028, 9.867, 9.488], [9.807, 5.093, 12.279], [4.566, 9.791, 5.397], [4.319, 6.324, 6.057], [3.092, 3.696, 14.43], [3.252, 8.229, 11.97], [6.987, 4.265, 21.691], [9.575, 2.512, 22.79], [4.324, 9.514, 22.782], [2.146, 1.97, 14.236], [9.577, 9.511, 22.787], [8.428, 0.765, 23.215], [5.578, 6.012, 21.206], [2.856, 6.014, 21.402], [1.741, 4.265, 21.693], [5.232, 5.948, 19.116], [4.189, 7.711, 19.241], [0.529, 2.49, 19.016], [9.574, 6.01, 22.789], [5.618, 4.267, 23.166], [7.34, 2.482, 18.0], [1.178, 4.34, 19.571], [0.368, 7.766, 23.156], [9.827, 3.361, 17.618], [1.473, 0.657, 15.658], [1.741, 7.765, 21.686], [1.598, 0.711, 19.402], [8.426, 4.265, 23.217], [4.324, 0.929, 18.727], [0.367, 4.26, 23.163], [7.898, 1.172, 13.67], [9.204, 1.067, 16.125], [2.683, 7.663, 17.776], [2.752, 0.55, 17.353], [1.568, 7.825, 19.548], [6.99, 7.759, 21.687], [10.266, 6.285, 14.926], [2.854, 2.516, 21.406], [6.698, 9.294, 17.657], [6.517, 5.971, 17.572], [5.033, 3.193, 17.006], [0.329, 2.507, 21.207], [5.598, 2.472, 19.1], [8.108, 6.01, 21.396], [6.699, 7.668, 19.577], [5.575, 2.522, 21.206], [6.991, 0.764, 21.688], [2.854, 9.515, 21.394], [10.552, 9.595, 19.105], [5.617, 0.766, 23.154], [7.858, 0.54, 17.645], [5.259, 9.491, 19.012], [8.428, 7.757, 23.215], [2.143, 2.639, 17.645], [8.103, 2.516, 21.401], [3.177, 7.768, 23.213], [3.806, 1.4, 15.661], [4.324, 2.516, 22.792], [1.286, 9.468, 17.453], [1.738, 0.764, 21.688], [9.48, 7.891, 19.383], [3.177, 0.763, 23.213], [1.101, 6.521, 17.39], [0.326, 9.516, 21.202], [5.618, 7.765, 23.158], [7.972, 7.66, 17.969], [7.794, 4.389, 17.715], [3.177, 4.268, 23.223], [4.326, 6.015, 22.792], [0.26, 6.173, 19.087], [5.577, 9.51, 21.199], [9.002, 5.803, 18.256], [9.569, 0.891, 18.968], [6.784, 4.337, 19.565], [0.333, 6.01, 21.209], [8.367, 4.329, 15.637], [0.368, 0.759, 23.161], [8.1, 9.512, 21.405], [9.765, 2.815, 15.838], [1.684, 2.425, 12.106], [9.196, 9.364, 17.403], [10.121, 8.968, 14.742], [3.176, 7.343, 13.445], [10.368, 0.492, 12.356], [3.852, 9.356, 17.389], [2.04, 7.774, 14.806], [3.604, 1.009, 12.862], [0.453, 2.952, 14.558], [6.71, 0.623, 19.546], [3.377, 2.5, 11.298], [10.47, 10.137, 16.067], [3.351, 4.034, 17.664], [7.925, 7.236, 15.846], [3.678, 5.844, 17.572], [5.878, 2.781, 14.441], [8.424, 5.968, 14.61], [9.225, 9.904, 11.338], [6.364, 0.944, 16.225], [7.474, 9.884, 14.134]]}, "run_times": ["melt and quench of 2 cells with the learned potential PET-MAD, 64 runs (165 atoms): 2,039 to 6,008 s each on 4 vCPUs (AMD EPYC, Intel Xeon).", "r²SCAN relaxation, 128 runs (165 atoms): 120 to 684 s each on 16 vCPUs (AMD EPYC, Intel Xeon).", "HSE06 single point, 4 runs (165 atoms): 611 to 783 s each on 16 vCPUs (AMD EPYC)."]}